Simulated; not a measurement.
{"formula": "C9H5O5Re", "space_group": "P-1", "property": "refractive index and optical absorption", "method": {"name": "r²SCAN+rVV10 by independent particles, moved to HSE06's gap, without excitons, local fields, phonons or spin–orbit coupling", "program": "dft", "known_error": "In our tests on three crystals of molecules or rare-gas atoms the refractive index was 6 to 9% too high, partly because their relaxed cells are denser than the measured ones."}, "notes": ["If p, d or f levels of Re form a band edge, spin–orbit coupling mixes them, which can brighten a weak or forbidden transition, though not one that parity forbids, and can shrink the spread between polarisations.", "The onsets rest on HSE06's gap, which is too narrow in such crystals, and leave out excitons, which lower a real edge and so take back much of that error, or reverse it. In our two tests, that gap lay 0.3 and 0.4 eV above the measured edge of absorption.", "Coordinates of k are in the reciprocal axes of the conventional cell.", "The remaining notes are on the crystal's structure and ground state.", "In a crystal of molecules, the gap in r²SCAN+rVV10 was typically 35 to 45% narrower than by G₀W₀ in our tests."], "caution": "Some of these results are doubtful; see the notes after them.", "values": {"refractive_index_at_long_wavelengths": 1.89, "electronic_permittivity": 3.57, "refractive_index_at_589_nm": 1.95, "refractive_index_at_589_nm_by_polarisation": {"at 42° from a": 1.91, "at 43° from c": 1.94, "at 32° from b": 1.99}, "birefringence_at_long_wavelengths": 0.071, "birefringence_at_589_nm": 0.082, "abbe_number": 21, "onset_of_direct_absorption_at_1_per_μm_eV": 4.35, "onset_above_band_gap_eV": 0.05, "onset_of_direct_absorption_at_10_per_μm_eV": 4.38, "direct_absorption_at_589_nm_per_μm": 0, "efficiency_of_an_ideal_solar_cell_0.5_μm_thick_by_direct_absorption_percent": 0.0}, "structure": {"cell": {"a": 6.764, "b": 7.819, "c": 9.328, "alpha": 80.36, "beta": 84.63, "gamma": 71.64}, "sites": [["Re", "2i", 0.1969, 0.4221, 0.2645], ["H", "2i", 0.0855, 0.0224, 0.8858], ["H", "2i", 0.0603, 0.1195, 0.4495], ["H", "2i", 0.3635, 0.213, 0.5536], ["H", "2i", 0.3505, 0.7635, 0.664], ["H", "2i", 0.4781, 0.8421, 0.9034], ["C", "2i", 0.0986, 0.4665, 0.7353], ["C", "2i", 0.1404, 0.0651, 0.1362], ["C", "2i", 0.1971, 0.1399, 0.3892], ["C", "2i", 0.2261, 0.5624, 0.0807], ["C", "2i", 0.2316, 0.6067, 0.3595], ["C", "2i", 0.2504, 0.1212, 0.2386], ["C", "2i", 0.3561, 0.1894, 0.4438], ["C", "2i", 0.4426, 0.1617, 0.2022], ["C", "2i", 0.491, 0.7978, 0.6718], ["O", "2i", 0.0157, 0.9924, 0.8055], ["O", "2i", 0.1969, 0.0696, 0.0063], ["O", "2i", 0.2526, 0.6415, 0.968], ["O", "2i", 0.278, 0.4045, 0.7342], ["O", "2i", 0.2633, 0.7103, 0.4225]], "relaxed_in": "r²SCAN+rVV10", "starting_structure": "a measured one from the Crystallography Open Database"}, "ground_state": {"method": "r²SCAN+rVV10", "program": "dft", "energy_above_hull_meV_per_atom": 240, "magnetic_order": "none"}, "notes_on_the_results": {"notes": ["Every transition is moved up by 0.77 eV, which makes the least direct gap 4.35 eV, as in HSE06. The band gap in HSE06 is 4.30 eV, and without phonons nothing is absorbed between the two.", "The transition across r²SCAN+rVV10's least direct gap, at the zone-boundary point k = (0.5, 0.5, 0.5), is forbidden or nearly so: its Kane energy 2|p|²/m is under 0.01 eV. The first transition at that point whose mean Kane energy is 1 eV or more lies 1.13 eV higher. But absorption is strong just above that gap, so the transition across the least direct gap doesn't describe the edge.", "Some polarisation reaches 1 per μm at 4.35 eV, and at 4.49 eV all of them do, a spread of 0.14 eV. The first polarisation lies at 28° from b and the last at 34° from c, 87° apart.", "Up to 11 eV, the mean ε₂, smoothed by 0.1 eV, has 6 peaks, of which the lowest in energy and the most prominent are 2.4 at 4.6 eV, 6.0 at 6.0 eV, 6.1 at 6.9 eV and 3.0 at 7.8 eV.", "Spin–orbit coupling, which is left out, narrows the least direct gap by 0.08 eV, and may move the onsets by as much.", "The remaining notes are on the crystal's structure and ground state.", "Its volume ends 6% smaller than in the measured structure from which it began. The calculation leaves out thermal and zero-point expansion."]}, "run_times": {"this_property": ["HSE06 single point with band energies (40 atoms, 12 k-points, bands at 6 k-points): 19 s on 16 vCPUs (Intel Xeon).", "r²SCAN+rVV10 single point with independent-particle optics (40 atoms, 48 k-points, 202 bands, k·p interpolation between the k-points): 24 s on 16 vCPUs (AMD EPYC).", "r²SCAN+rVV10 single point with independent-particle optics (40 atoms, 48 k-points, 1 k-point for the optics, 74 empty bands): 20 s on 16 vCPUs (AMD EPYC).", "Together these used 17 vCPU-minutes."]}}